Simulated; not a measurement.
{"material": "amorphous Ge₈₉Ti₁₁ oxide", "nominal_atomic_percent": {"Ge": 29.67, "O": 66.67, "Ti": 3.67}, "how_its_cells_were_made": "The learned potential PET-MAD-S 1.6 cooled 6 melts of about 100 atoms (starting temperature 3200 to 3900 K) at 70 to 85 K/ps, with its pressure corrected to DFT's, to 45% of their starting temperature, and then to 300 K in a few ps. VASP, in r²SCAN+rVV10 without spin, then relaxed each glass's atoms and volume at 0 K. Springs kept the hot anions from pairing. So fast a quench leaves more disorder than a real glass has, and the composition may really crystallise or unmix.", "cell": "Number 5 of 6. One cell's values scatter about the glass's.", "atoms_in_the_cell": {"Ge": 30, "O": 66, "Ti": 3}, "structure": {"method": "A learned potential's quench, last relaxed in r²SCAN+rVV10 by our DFT code.", "cubic_cell_side_angstrom": 11.43, "positions_angstrom": {"Ge": [[4.54, 10.26, 5.41], [7.89, 5.51, 6.51], [8.98, 3.7, 0.53], [3.96, 0.92, 10.06], [9.62, 10.32, 1.72], [8.38, 2.5, 7.7], [11.2, 5.17, 9.87], [5.18, 7.41, 6.64], [8.9, 1.74, 2.74], [0.01, 10.53, 5.38], [2.57, 3.89, 3.63], [10.55, 2.2, 5.26], [8.54, 6.86, 9.09], [7.89, 8.98, 11.02], [4.93, 5.06, 2.11], [1.16, 8.04, 9.37], [1.19, 2.51, 11.15], [3.72, 4.68, 6.47], [6.12, 0.58, 3.34], [3.87, 9.47, 8.26], [2.91, 9.52, 11.31], [3.05, 0.86, 3.48], [10.82, 9.85, 7.74], [1.09, 10.21, 2.47], [9.1, 7.3, 2.04], [10.73, 1.14, 9.24], [7.71, 5.1, 3.45], [6.41, 4.85, 10.44], [5.62, 10.84, 0.53], [5.42, 2.77, 8.16]], "O": [[4.12, 1.64, 8.51], [7.8, 3.84, 10.72], [5.1, 3.6, 6.66], [8.81, 6.73, 7.36], [2.67, 1.53, 11.02], [3.4, 4.9, 4.79], [3.2, 10.82, 4.43], [8.75, 10.37, 0.22], [11.36, 1.31, 10.85], [9.5, 8.87, 2.65], [9.25, 0.05, 2.97], [1.32, 9.36, 10.57], [5.63, 5.23, 0.52], [8.49, 4.32, 2.1], [0.14, 3.39, 5.94], [3.92, 10.51, 0.91], [9.76, 6.21, 10.11], [1.09, 3.2, 1.3], [6.45, 6.39, 6.04], [8.35, 8.59, 9.39], [1.06, 3.75, 9.89], [6.21, 9.48, 11.04], [1.06, 6.42, 9.95], [7.84, 4.18, 7.65], [11.43, 0.75, 4.85], [4.61, 1.28, 2.82], [3.66, 10.5, 9.76], [9.34, 2.21, 9.12], [9.98, 2.72, 3.68], [11.29, 10.43, 1.27], [3.54, 7.87, 11.23], [6.04, 4.64, 3.38], [2.11, 8.94, 1.74], [1.69, 5.96, 1.1], [10.21, 10.94, 8.94], [3.61, 3.92, 2.2], [9.07, 2.01, 1.02], [5.48, 0.85, 10.95], [11.1, 8.31, 8.5], [2.47, 2.27, 4.3], [6.82, 1.74, 7.95], [5.3, 3.87, 9.52], [8.43, 4.76, 5.02], [1.02, 4.65, 3.44], [2.53, 8.36, 8.3], [7.28, 1.88, 3.42], [1.85, 0.34, 2.33], [0.91, 10.35, 6.91], [10.91, 4.67, 8.2], [5.31, 8.47, 8.06], [4.04, 10.68, 7.03], [0.49, 1.68, 8.09], [2.46, 4.0, 7.42], [10.56, 4.33, 0.09], [8.18, 7.53, 0.54], [5.96, 11.13, 4.85], [10.5, 6.26, 2.01], [0.59, 9.6, 4.02], [7.89, 6.8, 3.19], [6.54, 10.95, 1.99], [4.75, 8.52, 5.32], [3.94, 6.29, 7.09], [9.16, 1.83, 6.29], [6.91, 6.24, 9.51], [4.22, 6.64, 2.38], [9.97, 9.9, 6.18]], "Ti": [[0.36, 4.92, 1.77], [0.76, 3.46, 7.67], [2.86, 7.24, 1.38]]}}, "density": {"method": "The volume that VASP's r²SCAN+rVV10 gave after the learned potential's quench.", "known_error": "It was 4% from the measured density (root mean square) in 45 oxide glasses and dense films.", "g_per_cm3": 3.76}, "thermal_conductivity": {"method": "Calculated by the harmonic theory of Allen and Feldman, in r²SCAN+rVV10 without spin, by our plane-wave PAW DFT code. That relaxed the cell's atoms again at its volume, to 0.003 eV/Å, and found its force constants by perturbation theory, at 500 eV and Γ. They were interpolated to 4×4×4 wavevectors, with the long-ranged forces of the Born charges. A mode's diffusivity sums its couplings to the others by the heat flux, and we gave that sum's delta function a Gaussian's standard deviation of 1.1 meV, which is four spacings of the lower half of the modes. The modes have Bose–Einstein statistics, and the structure is frozen at every temperature. Anharmonicity, the long free paths of sound waves, any electrons' heat and a film's interfaces are left out.", "known_error": "It usually reads low, and it failed its check on films. For about 55 bulk oxide glasses at room temperature, it gave a median 0.8 of the measured value, and 0.65 to 1.1 for eight in ten. About a quarter of those were measured as diffusivities, which we multiplied by our own heat capacities. For 19 oxide and nitride films the median was 0.8 too, but that range was 0.5 to 1.6, and it predicted the changes between one laboratory's films no better than assuming none. In–Zn and In–Ga–Zn oxides read 0.45 to 0.75, and no oxide of Hf or Zr could be checked. Other temperatures are nearly unchecked, and the cold values can be much lower still, as Si₃N₄'s was at 100 K.", "at_300_k_w_per_m_k": 0.611, "along_x_y_and_z_at_300_k_w_per_m_k": [0.613, 0.629, 0.593], "by_temperature_w_per_m_k": {"100 K": 0.38, "150 K": 0.482, "200 K": 0.543, "250 K": 0.583, "300 K": 0.611, "400 K": 0.649, "500 K": 0.671, "600 K": 0.685}}, "dielectric_response": {"method": "Perturbation theory in r²SCAN+rVV10 by our DFT code, on a shifted 2×2×2 mesh, with the ions' part from the harmonic modes at Γ. One soft mode can dominate that part in a cell.", "known_error": "These weren't themselves checked against measurements. In 356 oxide cells both constants were a median 2% above those of a method in VASP, whose static constant erred by about 25% against measured oxides. That one was 1.6 to 1.8 times too high for five of nine films with much La or Zr, and only 0.4 to 0.6 of the four highest measured constants, those of Nb₂O₅, SrTa₂O₆, LaLuO₃ and a bismuth borate.", "electronic_dielectric_constant": 2.85, "static_dielectric_constant": 6.57, "mean_born_charges_e": {"Ge": 3.37, "O": -1.72, "Ti": 4.08}}, "run_times": ["r²SCAN+rVV10 relaxation, perturbation theory with a field and Allen–Feldman sums in our DFT code (99 atoms): 637 s on 16 vCPUs (AMD EPYC)."]}